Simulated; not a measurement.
{"formula": "TiS3", "space_group": "P2_1/m", "property": "point defect", "of": {"defect": "Cl on S's site", "site": ["S", "2e", 0.7381, 0.25, 0.4498]}, "method": {"name": "HSE06 supercell at one k-point, with the atoms held where r²SCAN+rVV10 left them after a search in PBEsol, and corrected for its size", "program": "VASP 6.6.1, with our DFT code for the band gap and the permittivities, our DFT code for the step to the valence-band top, and pydefect 0.10.1 for the correction", "known_error": "Twenty donors' levels were 0.13 eV from measured ones on average, but the eight deeper than 0.1 eV were 0.3 off and the worst 1.2. Any check of this hybrid's levels against measurement, here or in the notes, used r²SCAN's step from the supercell's highest filled level to the valence-band top. None was repeated with the hybrid's own step, which is used here. That step is calculated in our DFT code, and is taken to be the same in VASP."}, "notes": ["Only the nearest neighbours are listed, so longer bonds may be left out."], "caution": "Some of these results are doubtful; see the notes after them.", "structure": {"cell": {"a": 4.996, "b": 3.403, "c": 8.818, "beta": 97.44}, "sites": [["Ti", "2e", 0.2155, 0.25, 0.3476], ["S", "2e", 0.0293, 0.25, 0.822], ["S", "2e", 0.6227, 0.25, 0.8254], ["S", "2e", 0.7381, 0.25, 0.4498]], "relaxed_in": "r²SCAN+rVV10", "starting_structure": "a measured one from the Crystallography Open Database"}, "values": {"host_band_gap_eV": 1.09, "stable_charges": [1, 0], "further_charges_may_be_stable": true, "transition_levels": [{"charges": "+1/0", "above_valence_band_eV": null, "below_conduction_band_eV": null}]}, "ground_state": {"method": "r²SCAN+rVV10", "program": "our DFT code", "energy_above_hull_meV_per_atom": 0, "magnetic_order": "none"}, "notes_on_the_results": {"notes": ["Charges from +1 to −1 were calculated, in a supercell of 48 atoms whose images lie 9.6 Å apart. There, at one mean-value k-point, away from Γ, VASP relaxed ten defect structures with PBEsol, and then, with r²SCAN+rVV10, the best at each charge that the defect held. A relaxation stops, often at its first step in the second functional, once it is predicted to gain under 4 meV more in the first or 8 meV in the second, and that gain is counted. One that runs out of steps may have up to 50 meV left. The size correction (after Kumagai and Oba) uses a static permittivity of 7 to 21 by axis, from our DFT code's perturbation theory with r²SCAN. That functional gives this crystal a direct gap of only 0.52 eV, so the permittivity is a rough one, from a coarse k-mesh that avoids the points of high symmetry. Of three sites it is on the one that is lowest at a charge of +1, by 1.02 and 1.05 eV in PBEsol. Its other charges were started only there, and on another site its levels may differ.", "VASP then ran HSE06 on two of the defect's structures and on the perfect cell, with the atoms held. Those are the states that were stable in r²SCAN or might become so, and the hybrid hasn't tested any other charge. The valence-band top is the perfect cell's highest level, moved by HSE06's own step from its k-point to the true top, and the gap of 1.1 eV is HSE06's by our DFT code. The step from the perfect cell's highest filled level to the valence-band top is 0.29 eV, by two HSE06 runs in our DFT code on r²SCAN+rVV10's structures: the perfect supercell at its one k-point, and the crystal's own cell on a k-mesh. Having only one k-point shifts that level, usually downwards through the exact exchange, and counting the step from it cancels that error.", "A carrier is widely spread in the hybrid. In so small a cell its exchange with itself and the size correction then make its level too deep, so that isn't settled.", "As the Fermi level rises through the gap, the defect's charge goes from +1 to 0. (+1/0) isn't settled, and came out 0.96 eV above the valence-band top and 0.13 eV below the conduction-band bottom. No negative state was found to be stable in the gap.", "At a charge of +1, it has 4 Ti at 2.52 to 2.73 Å, where S had 4 Ti at 2.46 to 2.66 Å. At a charge of 0, with one unpaired electron and 68% of the atoms' spin on three Ti, it has 4 Ti at 2.52 to 2.73 Å, where S had 4 Ti at 2.46 to 2.66 Å.", "At a charge of 0 a carrier has a wide orbital, which in so small a cell gains up to 0.15 eV too much by exchange with itself, so it may be bound that much less.", "At a charge of −1 each of the search's usual starting structures that settled in PBEsol left the extra electrons in its conduction band, which lies too low, or just below it, in an orbital that reaches far from the defect. In the perfect supercell, the best of nine other k-points puts the lowest empty level 0.56 eV higher than the usual one does. So four distorted starting structures were relaxed again at that k-point, whose total energies can't be set against the usual one's. None gave a settled structure with those electrons localised below the usual k-point's conduction band. A DX centre isn't ruled out.", "The remaining notes are on the crystal's structure and ground state.", "Learned potentials relaxed some other structures of this formula and put them higher, and DFT didn't calculate them, so one may still be lower.", "In r²SCAN+rVV10, a gap as narrow as this crystal's is often half the real one, or less."]}, "run_times": {"this_property": ["Our DFT code, r²SCAN single point, 2 runs (8 atoms): 4 s (72 k-points) and 7 s (288 k-points) on 4 vCPUs.", "Our DFT code, r²SCAN single point with band energies, 4 runs (8 atoms, 150 k-points): from 5 s (bands at 4 k-points) to 11 s (bands at 244 k-points) on 4 vCPUs, summing to 31 s.", "Our DFT code, HSE06 single point with band energies (8 atoms, 120 k-points, bands at 2 k-points): 48 s on 16 vCPUs (AMD EPYC).", "Our DFT code, r²SCAN DFPT permittivity and Born charges with their ground state (8 atoms, 70 k-points): 3.3 min on 4 vCPUs (Intel Xeon 6975P-C).", "Our DFT code, r²SCAN DFPT Γ-point phonons with their ground state (8 atoms, 70 k-points): 9.9 min on 4 vCPUs (Intel Xeon 6975P-C).", "pydefect, finite-size charge corrections, 10 runs: 2 s each on 4 vCPUs (AMD EPYC), summing to 20 s.", "Our DFT code, HSE06 single point of the perfect supercell for the step to the valence-band top (48 atoms, 1 k-point): 10 s on 16 vCPUs (Intel Xeon).", "Our DFT code, HSE06 single point with band edges for the step to the valence-band top (8 atoms, 120 k-points): 12 s on 16 vCPUs (Intel Xeon).", "Its runs, timed or not, include those on the perfect crystal, and the semilocal search for the defect's structures."]}}